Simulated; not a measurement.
{"formula": "TiMnRhSi", "space_group": "F-43m", "property": "refractive index and optical absorption", "method": {"name": "r²SCAN by independent particles, moved to HSE06's gap, without excitons, local fields, phonons or spin–orbit coupling", "program": "dft"}, "notes": ["The onsets share the error of HSE06's gap. In our tests on eight compounds of Cr, Fe, Co or Ni without moments, HSE06's gap was always wider than the measured one, by 0.5 to 2.3 eV, about as much as it lay above plain r²SCAN's.", "The remaining notes are on the crystal's structure and ground state.", "In an intermetallic compound, boride, carbide or silicide of a transition metal, the gap in r²SCAN can be too wide as well as too narrow."], "caution": "Some of these results are doubtful; see the notes after them.", "values": {"refractive_index_at_long_wavelengths": 4.47, "electronic_permittivity": 20.0, "refractive_index_at_589_nm": 5.63, "abbe_number": null, "onset_of_direct_absorption_at_1_per_μm_eV": 1.78, "onset_above_band_gap_eV": 0.43, "onset_of_direct_absorption_at_10_per_μm_eV": 2.21, "direct_absorption_at_589_nm_per_μm": 7.8, "efficiency_of_an_ideal_solar_cell_0.5_μm_thick_by_direct_absorption_percent": 19.1}, "structure": {"cell": {"a": 5.856}, "sites": [["Ti", "4a", 0, 0, 0], ["Mn", "4c", 0.25, 0.25, 0.25], ["Rh", "4d", 0.75, 0.75, 0.75], ["Si", "4b", 0.5, 0.5, 0.5]], "relaxed_in": "r²SCAN", "starting_structure": "a calculated one from the Open Quantum Materials Database"}, "ground_state": {"method": "r²SCAN", "program": "dft", "energy_above_hull_meV_per_atom": 65, "magnetic_order": "none"}, "notes_on_the_results": {"notes": ["The shift to HSE06's gap, of 0.97 eV, is probably set by d or f levels. It would then be false for the other transitions, and this spectrum far from the real one.", "Every transition is moved up by 0.97 eV, which makes the least direct gap 1.78 eV, as in HSE06. The band gap in HSE06 is 1.35 eV, and without phonons nothing is absorbed between the two.", "The transition across r²SCAN's least direct gap, at Γ, is allowed: its Kane energy 2|p|²/m is 1.28 eV, as a mean over polarisations. Several states lie at each end, and the Kane energy is summed over those at one end.", "Up to 9 eV, the mean ε₂, smoothed, has peaks of 38 at 3.3 eV, 32 at 4.1 eV and 18 at 5.9 eV.", "Light of 589 nm lies above the direct gap, so the index there is the real part of a complex one, which we haven't tested and which can change fast with the wavelength. The index rises by 0.8017 from 656 to 486 nm, for an Abbe number of 5.8, which doesn't count, since the crystal absorbs at or near those wavelengths.", "Sunlight (AM1.5G) offers 34.7 mA/cm² above the band gap of 1.35 eV, of which a film 500 nm thick on a mirror, with no reflection at its front, absorbs 20.0 by direct transitions. With only the radiative loss of a perfect absorber with that gap, a film's efficiency would be 19.1%. With so indirect a gap a real film also absorbs with a phonon's help, as silicon does, and could be far more efficient. That is as uncertain as the absorption near the edge.", "The shift exceeds the gap that it corrects, so the strength of the absorption near the edge is uncertain."], "on_the_method": {"known_error": "In our test on pyrite, in which so large a shift was set by d levels, this method put the edge of absorption over 1 eV too high."}}, "run_times": {"this_property": ["HSE06 single point with band energies (4 atoms, 7×7×7 k-mesh, bands at 4 k-points): 13 s on 16 vCPUs (AMD EPYC).", "r²SCAN single point with independent-particle optics, 2 runs (4 atoms, 9×9×9 k-mesh): 6 s (1 k-point for the optics, 21 empty bands) and 18 s (28 empty bands) on 4 vCPUs (AMD EPYC).", "Together these used 5.1 vCPU-minutes."]}}